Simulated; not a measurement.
{"formula": "La5InS8", "space_group": "I-4", "property": "piezoelectric response", "method": {"name": "r²SCAN, from the Berry phases and stresses of strained cells, the Born charges and the vibrations at Γ, at 0 K", "program": "dft", "known_error": "In our tests of r²SCAN on three crystals like wurtzite, d₃₃ was 2 to 20% from the measured one, and a soft crystal's coefficients, or those whose electrons' and atoms' parts largely cancel, can be much further off."}, "notes": ["The coefficients are the independent ones of one domain, in Voigt's notation, with x along a and y in the plane of a and b. e is for a held strain, and d for a free crystal. Both change sign in the inverted crystal."], "structure": {"cell": {"a": 8.864, "c": 8.732}, "sites": [["La", "2a", 0, 0, 0], ["La", "8g", 0.1342, 0.248, 0.6198], ["In", "2c", 0, 0.5, 0.25], ["S", "8g", 0.0745, 0.3166, 0.9371], ["S", "8g", 0.0768, 0.1645, 0.3015]], "relaxed_in": "r²SCAN", "starting_structure": "a calculated one from the Alexandria database"}, "values": {"largest_longitudinal_e_C_per_m2": 0.72, "largest_longitudinal_d_pC_per_N": 14.0, "largest_shear_d_pC_per_N": 28.1, "size_of_hydrostatic_d_pC_per_N": 0.0, "largest_longitudinal_g_mV_m_per_N": 51.2, "largest_thickness_coupling_k2_percent": 1.9, "largest_shear_thickness_coupling_k2_percent": 7.2, "largest_clamped_film_e31f_C_per_m2": 1.01, "largest_harvesting_figure_GPa": 3.8, "e_C_per_m2": {"e14": -0.56, "e15": -0.54, "e31": -0.04, "e36": -0.39}, "d_pC_per_N": {"d14": -20.3, "d15": -19.5, "d31": 1.7, "d36": -23.1}, "elastic_constants_GPa": {"C11": 119, "C12": 34.8, "C13": 39.8, "C33": 132, "C44": 27.6, "C66": 17.9, "C16": 8.2}}, "ground_state": {"method": "r²SCAN", "program": "dft", "energy_above_hull_meV_per_atom": 38, "magnetic_order": "none"}, "notes_on_the_results": {"notes": ["The longitudinal e is largest in size along (x, y, z) = (0.73, 0.37, 0.58), at −0.72 C/m². Of that, −0.16 comes from the electrons with the atoms held, and −0.56 from the atoms' shifts.", "A plate's most nearly longitudinal thickness vibration has a coupling k² of up to 1.9%, with the plate's normal along (x, y, z) = (0.70, 0.41, 0.59). Along it, the static permittivity with the cell held is 29.1, and the stiffness against stretching is 105 GPa. A shear thickness vibration's k² is up to 7.2%, with the normal along (x, y, z) = (−0.39, 0.92, 0.00). Its motion is along (x, y, z) = (0.00, 0.00, 1.00), with an e of 0.78 C/m² in size and a stiffness at zero field of 27.6 GPa. The static permittivity along that normal is 31.9.", "In a film that its substrate holds in the plane, the transverse coefficient e₃₁,f, which is the charge on its faces for a stretch in the plane, is up to 1.01 C/m² in size, with the film's normal along (x, y, z) = (0.66, 0.58, 0.47). With that normal, e₃₁,f is +1.01 C/m² for a stretch along (x, y, z) = (−0.65, 0.13, 0.75), against +0.14 for one across that. Of the +1.01, +0.20 comes from the electrons with the atoms held, and +0.81 from the atoms' shifts. The harvesting figure e₃₁,f²/ε is up to 3.8 GPa, with the normal along (x, y, z) = (0.66, 0.56, 0.50), where the film's relative permittivity is 30.5.", "In size, the largest longitudinal d is 14.0 pC/N, along (x, y, z) = (0.70, 0.41, 0.58). The largest voltage coefficient g of a plate with electrodes on its faces, which is d over the free crystal's permittivity, both along its normal, is 51.2 mV m/N, along (x, y, z) = (0.68, 0.40, 0.62). The largest shear coefficient of any cut is 28.1 pC/N in size, with the field along (x, y, z) = (0.37, 0.93, 0.00), and the shear in the plane normal to the field. The crystal isn't polar, so an equal pressure on all sides gives no polarisation.", "The remaining notes are on the crystal's structure and ground state.", "At its size, the gap in r²SCAN is typically 20 to 40% too narrow, by our tests, and can be under half the real one."]}, "run_times": {"this_property": ["r²SCAN DFPT Γ-point phonons, permittivity and Born charges with their ground state (14 atoms, 4×4×4 k-mesh, further k-points of its own for the field's response): 50 s on 16 vCPUs (AMD EPYC).", "r²SCAN single point with Berry-phase polarisation (14 atoms, 5×5×5 k-mesh): 27 s on 4 vCPUs (Intel Xeon).", "r²SCAN single point with Berry-phase polarisation, 4 runs (14 atoms, 5×5×5 k-mesh): 9 to 26 s each on 16 vCPUs, summing to 65 s.", "Together these used 32 vCPU-minutes."]}}